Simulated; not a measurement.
{"formula": "PrRh3C", "space_group": "Pm-3m", "property": "phonon-limited electrical resistivity", "method": {"name": "Harmonic phonons and their coupling to the electrons by linear response in r²SCAN, without spin–orbit coupling, and then the Boltzmann equation, whose result our own script scales to the converged plasma energy", "program": "our DFT code", "known_error": "In our tests it gave 0.35 to 1.6 times the measured resistivities of 37 compounds, and typically 0.85 times, but no crystal in those tests has 4f moments."}, "notes": ["The mesh of phonons stands for a supercell 13 Å wide. The electrons' smearing of 0.4 eV, with which the phonons were calculated, can hide a weak charge-density wave. For the sums over the Fermi surface, the phonons and their coupling were interpolated onto a much denser mesh.", "The wire is a square one along an edge of the cubic cell, whose walls scatter every electron diffusely. Wires in other directions may differ: in our two tests on cubic metals, they gave up to 7% more in NiAl, and about twice as much in ReO₃.", "The 4f moments of Pr, which would scatter the carriers too, are left out.", "In our tests on 20 superconductors, λ in r²SCAN was typically 1.5 times the value inferred from experiment.", "The remaining notes are on the crystal's structure and ground state.", "Pr is calculated as trivalent, with its 4f electrons held in the core, so their moment and levels are left out. Its PAW file is pslibrary's, regenerated with an added f projector that was set by agreement with VASP."], "caution": "Some of these results are doubtful; see the notes after them.", "values": {"resistivity_300K_microohm_cm": 25, "resistivity_rise_300K_percent_per_K": 0.38, "resistivity_77K_microohm_cm": 4.0, "resistivity_of_8nm_wire_along_best_of_three_axes_300K_microohm_cm": 120, "current_weighted_mean_free_path_300K_nm": 28, "drude_lifetime_300K_fs": 27, "electronic_thermal_conductivity_by_wiedemann_franz_300K_W_per_m_K": 30, "plasma_energy_eV": 2.7, "root_mean_square_fermi_speed_1e6_m_per_s": 0.54, "states_of_both_spins_at_fermi_level_per_eV_per_atom": 0.14, "electron_phonon_coupling_lambda": 0.25, "transport_electron_phonon_coupling": 0.18, "phonon_energy_below_which_half_of_the_transport_coupling_lies_meV": 16, "phonon_energy_below_which_half_of_the_resistivity_at_77K_lies_meV": 13}, "structure": {"cell": {"a": 4.219}, "sites": [["Pr", "1a", 0, 0, 0], ["Rh", "3c", 0, 0.5, 0.5], ["C", "1b", 0.5, 0.5, 0.5]], "relaxed_in": "r²SCAN", "starting_structure": "a calculated one from the Materials Project"}, "ground_state": {"method": "r²SCAN", "program": "our DFT code", "energy_above_hull_meV_per_atom": 12, "magnetic_order_without_4f_moments": "none"}, "notes_on_the_results": {"notes": ["In μΩ cm, the resistivity is 1207 times the transport coupling, λ_tr, over the square of the plasma energy in eV, times 0.93 for how fully 300 K excites the phonons, and times 0.89 for the rest: the current favours the states that scatter least, and the bands change within kT of the Fermi level. The rise with temperature and the value at 77 K are by Ziman's formula, which at 77 K lay 10 to 80% above the full Boltzmann equation in our tests.", "The mean free path isn't scaled to the converged plasma energy, and its convergence with the mesh for the Fermi surface wasn't checked. With an eighth of the points on the mesh for the Fermi surface, the resistivity comes out 2% higher, and the wire's differs by under 1%. The full mesh's density of states is within 3% of the converged one. The phonons' own mesh wasn't refined. The phonons were calculated directly at none of the wavevectors that would double the primitive cell, so an instability there could be missed."]}, "run_times": {"this_property": ["Our DFT code, r²SCAN single point, 2 runs (5 atoms): 4 s (128 k-points) and 5 s (1,372 k-points) on 4 vCPUs (Intel Xeon).", "Our DFT code, r²SCAN relaxation (5 atoms, 500 k-points, 3 steps): 5 s on 4 vCPUs (Intel Xeon).", "Our DFT code, r²SCAN DFPT electron–phonon coupling with its ground state, Boltzmann resistivity and Eliashberg equations (5 atoms, 9×9×9 k-mesh, 3×3×3 q-mesh, 24×24×24 fine k- and q-mesh): 7.6 min on 16 vCPUs (Intel Xeon).", "Together these used 2.1 vCPU-hours."]}}